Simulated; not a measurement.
{"fragment": "CO2", "formula": "CO2", "face": "CsCl-type RuSi(110)", "about": "Part of a network of reactions for the thermal atomic layer deposition of RuSi on itself. The slab was cut from the crystal at rev-vdW-DF2's lattice (a = 2.931 Å), and is 6.3 Å thick, with its lowest 50% of atoms held and Ru and Si outermost. In rev-vdW-DF2 it had the lowest surface energy of 8 endings of 5 low-index faces that aren't polar, each in its smallest cell, at chemical potentials midway between those of the film's equilibria with its two neighbouring solids. In rev-vdW-DF2's tests of this slab with Cl, CO and an adatom, a finer k-mesh than the energies' moved an energy of adsorption by up to 0.03 eV (1.5%), a wider cell (where the site was the same) by 0.02 eV (1.1%), and more held layers by 0.04 eV (2.2%), where the percentages are of those energies' mean size. The film is taken to be this form of the crystal, though it may grow in another, or be amorphous.", "method": "Plane-wave PAW DFT. rev-vdW-DF2 made the structures and vibrations, from starts that learned potentials proposed, and r²SCAN+rVV10, optB88-vdW and RPBE are single points on those structures. optB88-vdW is close kin to rev-vdW-DF2, so their agreement shows little, and RPBE has no dispersion, so it binds large fragments too weakly. A star marks what is adsorbed. Each fragment is alone in its cell on a clean face, where a film that grows is crowded and rough. Energies are electronic, with no zero-point energy unless they say so. The slab is Ru32Si32, with its lowest 32 atoms held, in a cell of 0.97 nm² by 22.5 Å, with a dipole correction. Its k-mesh is 2×2 shifted for structures and 3×3 for energies, which are extrapolated from a Gaussian smearing of 0.2 eV. Each energy had a search for lower electronic states. rev-vdW-DF2's also tested for a magnet, and the other methods have spin only where it found one. Free molecules and solids were relaxed in rev-vdW-DF2 too, in cells and meshes of their own, and each method has one cutoff for them and the slab. Atoms count as bonded within 1.22 times the sum of their covalent radii plus 0.1 Å, and hollows of different stacking aren't told apart. Wavenumbers are with the slab held still, so by the reduced mass the stretch of a bond to one of its atoms is too low, by up to about half where that atom is much the lighter.", "search": "The learned potential PET-MAD relaxed 112 starts, which were made by docking it at random sites. It then tried 64 changes to the lowest. Another learned potential relaxed 144 more starts. DFT relaxed 5 of the proposed structures.", "known_errors": ["Against 9 binding energies of H, O and small molecules on Ru, Rh and Ir, derived from measurements, the mean absolute error was 0.33 eV (29% of the mean size) in rev-vdW-DF2, 0.49 (43%) in r²SCAN+rVV10, 0.33 (29%) in optB88-vdW and 0.29 (25%) in RPBE. In rev-vdW-DF2, all of them were too strong. RPBE's error is mostly that of NH₃ and two alkanes, which it binds too weakly or not at all. In rev-vdW-DF2, 7 differences between them of over 0.2 eV (0.61 on average) were 25% off, and 100% had the right sign. So rev-vdW-DF2 missed our pass mark (0.2 eV and 25%, with differences under 50% off and 85% right in sign). Trends between faces are barely tested. No measured case had a halogen, a precursor or a large ligand, or was on Mo or a compound.", "A random 75 early fragments were searched again, about three times as hard and from another seed. In rev-vdW-DF2 that found a state over 0.1 eV lower (3% of a mean formation energy) in 6 of them, by at most 0.8 eV. The larger ones among them had had about 50 to 65 starts on PET-MAD, where later ones have 112."], "first_starts_that_became_something_else_on_PET-MAD": {"CO* + O*": 4}, "adsorption_energy_eV": {"reaction": "CO2(g) → CO2*", "rev-vdW-DF2": -0.16, "r²SCAN+rVV10": -0.23, "optB88-vdW": -0.21, "RPBE": 0.09, "range": "0.32 eV, 186% of their mean size (0.07 eV without RPBE)", "signs": "differ, but only by RPBE's"}, "formation_energy_eV": {"reaction": "2 H2O(g) + CH4(g) → CO2* + 4 H2(g)", "rev-vdW-DF2": 1.82, "r²SCAN+rVV10": 2.1, "optB88-vdW": 1.66, "RPBE": 2.11, "range": "0.45 eV, 23% of their mean size (0.44 eV without RPBE)", "signs": "agree"}, "desorption": {"about": "Whole, by detailed balance with an ideal gas, assuming that every collision sticks with no barrier, on 15 sites a nm². It may react sooner. The adsorbate's atoms vibrate harmonically on a rigid slab, with imaginary modes and those under 50 cm⁻¹ raised to that, which understates the entropy of what is loosely bound.", "°C": [200, 300, 400], "rev-vdW-DF2_zero_point_change_on_adsorbing_eV": 0.01, "free_energy_of_adsorption_at_10_Pa_eV": {"rev-vdW-DF2": [0.78, 0.97, 1.15], "r²SCAN+rVV10": [0.72, 0.9, 1.09], "optB88-vdW": [0.73, 0.92, 1.1]}, "log10_rate_constant_per_s": {"rev-vdW-DF2": [12.4, 12.5, 12.6], "r²SCAN+rVV10": [11.7, 12.0, 12.2], "optB88-vdW": [11.9, 12.1, 12.3], "range": [0.7, 0.5, 0.4]}, "unbound_at_this_structure_or_too_weakly_bound_for_a_rate_in": ["RPBE"]}, "in_rev-vdW-DF2": {"bonded": "no bond to the slab", "bonds_to_the_slab_Å": "none, and the nearest contact is 3.47 Å", "own_bonds_Å": {"O1–C2": 1.17, "C2–O3": 1.17}, "bader_charge_e": -0.05, "bader_charges_e": {"O1": -1.1, "C2": 2.16, "O3": -1.1}, "work_function_eV": {"clean": 5.14, "with_it": 5.06}, "largest_move_of_a_slab_atom_Å": 0.01, "wavenumbers_cm-1": "3i 16 22 47 53 607 623 1314 2325", "poses_and_their_eV_above_it_on_the_structures_mesh": [["no bond to the slab", 0.0], ["O to 1 Si; C to 1 Ru", 0.16], ["C to 1 Ru; O to 1 Si", 0.16]], "structure_Å": "O1 0.00 0.00 3.32; C2 0.67 0.96 3.32; O3 1.35 1.91 3.31"}, "run_times": ["a search for a fragment's poses with the learned potential PET-MAD (67 atoms): 454 s on 16 vCPUs (AMD EPYC).", "relaxations with a learned potential, and not DFT (67 atoms): 12 s on one shared H100.", "rev-vdW-DF2 relaxation of a slab, 6 runs (64 to 67 atoms): 22 to 153 s each on 16 vCPUs (AMD EPYC).", "rev-vdW-DF2 single point on a slab, with a search for lower electronic states, 3 runs (64 to 67 atoms): 13 to 269 s each on 16 vCPUs (AMD EPYC).", "r²SCAN+rVV10 single point on a slab, with a search for lower electronic states, 2 runs (64 to 67 atoms): 57 to 112 s each on 16 vCPUs (AMD EPYC).", "optB88-vdW single point on a slab, with a search for lower electronic states, 2 runs (64 to 67 atoms): 25 to 46 s each on 16 vCPUs (AMD EPYC).", "RPBE single point on a slab, with a search for lower electronic states, 2 runs (64 to 67 atoms): 15 to 35 s each on 16 vCPUs (AMD EPYC).", "rev-vdW-DF2 force constants of an adsorbate by finite differences in the DFT code (67 atoms): 252 s on 16 vCPUs (AMD EPYC)."]}